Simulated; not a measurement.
{"formula": "Co15O28", "space_group": "P-1", "property": "magnetic ground state among collinear orders", "method": {"name": "r²SCAN+U (U = 2.3 eV on Co)", "program": "dft", "known_error": "On oxides and halides with a U in our tests, it told rightly whether a magnet has a net moment or is an antiferromagnet in 158 of 184, missed measured ordered moments by 0.3 μB on average, and gave an order to 10 of 11 that really have none. Its competing phases and elements may have used any of our builds. Put on one zero, their energies agreed within 0.13 meV per atom in nine of ten, but about one magnetic run in fifty ended in another state."}, "notes": ["The moments are spins alone, and a site's is that within a sphere whose radius is about 0.4 of its atom's shortest bond.", "A label such as Co1 counts that element's sites, in the structure's order.", "In our tests on oxides, the gap in r²SCAN with a U missed measured ones by 0.5 eV on average, and was about as often too wide as too narrow."], "caution": "Some of these results are doubtful; see the notes after them.", "structure": {"cell": {"a": 7.39, "b": 8.167, "c": 8.44, "alpha": 104.95, "beta": 104.64, "gamma": 104.3}, "sites": [["Co", "1a", 0, 0, 0], ["Co", "1c", 0, 0.5, 0], ["Co", "1f", 0.5, 0, 0.5], ["Co", "2i", 0.0829, 0.7233, 0.7841], ["Co", "2i", 0.1419, 0.4275, 0.5703], ["Co", "2i", 0.2123, 0.1411, 0.3556], ["Co", "2i", 0.2958, 0.8648, 0.1409], ["Co", "2i", 0.3651, 0.5762, 0.9266], ["Co", "2i", 0.4263, 0.2868, 0.7141], ["O", "2i", 0.0271, 0.7704, 0.9944], ["O", "2i", 0.0532, 0.9451, 0.7923], ["O", "2i", 0.091, 0.496, 0.7867], ["O", "2i", 0.1247, 0.6539, 0.5736], ["O", "2i", 0.1629, 0.2032, 0.5662], ["O", "2i", 0.185, 0.3638, 0.3597], ["O", "2i", 0.2383, 0.9176, 0.3489], ["O", "2i", 0.2634, 0.0853, 0.1454], ["O", "2i", 0.2993, 0.6335, 0.1337], ["O", "2i", 0.343, 0.8047, 0.9319], ["O", "2i", 0.3758, 0.3461, 0.919], ["O", "2i", 0.405, 0.5077, 0.7117], ["O", "2i", 0.4465, 0.0597, 0.7091], ["O", "2i", 0.4744, 0.223, 0.5015]], "relaxed_in": "r²SCAN+U (U = 2.3 eV on Co)", "starting_structure": "a calculated one from the Materials Project"}, "values": {"magnetic_order": "antiferromagnetic", "kind_of_order_is_decided_in_this_method": true, "net_moment_μB_per_formula_unit": 0.0, "site_moments_μB": {"Co1": [1.13, -1.13], "Co2": [2.56, -2.56], "Co3": [1.05, -1.05], "Co4": [1.02, -1.02], "Co5": [1.06, -1.06], "Co6": [1.04, -1.04], "Co7": [1.02, -1.02], "Co9": [1.05, -1.05], "O5": [0.05, -0.05]}, "list_of_orders": [{"order": "spins opposed in none of the Co1–Co6 pairs at 2.79 Å, all of the Co5–Co9 pairs at 2.80 Å, none of the Co4–Co7 pairs at 2.80 Å, none of the Co5–Co5 pairs at 2.80 Å, none of the Co2–Co5 pairs at 3.97 Å, none of the Co2–Co9 pairs at 3.99 Å and none of the Co1–Co2 pairs at 4.07 Å", "energy_meV_per_magnetic_atom": -16.0}, {"order": "the ground state's order (spins opposed in none of the Co1–Co6 pairs at 2.79 Å, all of the Co5–Co9 pairs at 2.80 Å, none of the Co4–Co7 pairs at 2.80 Å, all of the Co5–Co5 pairs at 2.80 Å, none of the Co2–Co5 pairs at 3.97 Å, none of the Co2–Co9 pairs at 3.99 Å and none of the Co1–Co2 pairs at 4.07 Å)", "energy_meV_per_magnetic_atom": -15.6}, {"order": "spins opposed in none of the Co1–Co6 pairs at 2.79 Å, all of the Co5–Co9 pairs at 2.80 Å, all of the Co4–Co7 pairs at 2.80 Å, none of the Co5–Co5 pairs at 2.80 Å, none of the Co2–Co5 pairs at 3.97 Å, all of the Co2–Co9 pairs at 3.99 Å and none of the Co1–Co2 pairs at 4.07 Å", "energy_meV_per_magnetic_atom": -13.7}, {"order": "spins opposed in all of the Co1–Co6 pairs at 2.79 Å, none of the Co5–Co9 pairs at 2.80 Å, all of the Co4–Co7 pairs at 2.80 Å, none of the Co5–Co5 pairs at 2.80 Å, all of the Co2–Co5 pairs at 3.97 Å, all of the Co2–Co9 pairs at 3.99 Å and all of the Co1–Co2 pairs at 4.07 Å", "energy_meV_per_magnetic_atom": -2.3}, {"order": "parallel spins", "energy_meV_per_magnetic_atom": 0}]}, "ground_state": {"method": "r²SCAN+U", "program": "dft", "energy_above_hull_meV_per_atom": 181}, "notes_on_the_results": {"notes": ["By their coarse meshes of k-points, the list's energies can be several meV off.", "Spins are parallel out to 2.78 Å, and opposed in all of the Co5–Co9 pairs at 2.80 Å and in none of the Co6–Co9 pairs at 2.80 Å. The pairs that O bridges at over 140° are Co–O–Co at 3.97 to 4.08 Å (165 to 168°), all parallel.", "This is the lowest state found from 71 collinear starts. The list's distances and energies, per magnetic atom, are from rougher runs with fewer k-points, on the structure relaxed from parallel spins. With the two compared states relaxed and with the full k-points, this state lies 16.6 meV per magnetic atom below parallel spins. The order that is lowest in the list has no final run to set against this one, so the pattern of the opposed spins is in doubt. The list leaves out further states, from −13.0 up. The atoms that count as magnetic here are 87% of the Co.", "The electrons with a U may settle in several states, and this is the lowest that a search found in this cell. A run that starts from free atoms' orbitals, with high parallel spins, ends instead in a metal. That lies 358 meV per atom above the lowest state that a search of the orbitals finds, with both on a starting guess that a learned potential had relaxed and DFT hadn't."]}}